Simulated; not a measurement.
{"formula": "CaBi2SnO6", "space_group": "R3", "property": "Seebeck coefficient against doping and temperature", "of": {"carriers": "electrons"}, "method": {"name": "Boltzmann equation at a constant relaxation time, on HSE06's bands with spin–orbit coupling, as our own script fitted them to its levels and r²SCAN's", "program": "The DFT code and BoltzTraP2 26.3.1", "known_error": "In our only tests with gaps over 1 eV in r²SCAN, on three oxides and TiCoSb, whose gaps reach 2.2 eV, it fell short of all 14 measured coefficients, typically by a third."}, "notes": ["BoltzTraP2 interpolated the bands from 188 k-points that symmetry leaves distinct, and misses further points near the edges by about 1 meV.", "Each mass is that of one parabolic band with as many electrons and the same conductivity or Seebeck coefficient.", "The values without an axis are for grains of all orientations side by side.", "While one sign of carrier conducts, the coefficient depends on how the relaxation time changes with energy, and not on its length. The second set of values has scattering in proportion to the density of states, which in doped crystals missed measurements by more, nearly always falling short, and sometimes had the wrong sign.", "The highest power factor is sought among the dopings of 10¹⁷ to 10²¹ per cm³ that give the coefficient the carriers' own sign, and leave the Fermi level within 0.5 eV of the gap.", "Doping only moves the Fermi level in the static crystal's bands, which is crude at 10²¹ per cm³. Phonon drag and polarons are left out, and whether the crystal can be so doped or so heated isn't calculated.", "The remaining notes are on the crystal's structure and ground state.", "With spin–orbit coupling a gap in r²SCAN is usually too narrow, so it needn't be nearer the real one than the gap without."], "structure": {"cell": {"a": 5.89, "c": 14.804}, "sites": [["Ca", "3a", 0, 0, 0], ["Bi", "3a", 0, 0, 0.2175], ["Bi", "3a", 0, 0, 0.717], ["Sn", "3a", 0, 0, 0.5082], ["O", "9b", 0.0111, 0.4187, 0.7793], ["O", "9b", 0.033, 0.7551, 0.6069]], "relaxed_in": "r²SCAN", "starting_structure": "a calculated one from the Alexandria database"}, "values": {"net_doping_per_cm3": [1e+18, 1e+19, 1e+20, 1e+21], "seebeck_coefficient_microvolt_per_K": {"300 K": [-599, -402, -211, -63], "600 K": [-684, -486, -290, -110], "900 K": [-729, -531, -333, -143]}, "seebeck_coefficient_with_scattering_by_density_of_states_microvolt_per_K": {"300 K": [-542, -345, -157, -22], "600 K": [-628, -430, -235, -62], "900 K": [-680, -482, -285, -101]}, "seebeck_coefficient_by_axis_microvolt_per_K": {"a": {"300 K": [-601, -403, -212, -69], "600 K": [-690, -491, -296, -118], "900 K": [-736, -537, -340, -150]}, "c": {"300 K": [-596, -399, -208, -50], "600 K": [-672, -474, -277, -90], "900 K": [-712, -513, -316, -122]}}, "conductivity_over_relaxation_time_1e18_per_ohm_m_s": {"300 K": [0.023, 0.23, 2.2, 16], "600 K": [0.018, 0.18, 1.7, 13], "900 K": [0.014, 0.14, 1.3, 11]}, "conductivity_over_relaxation_time_by_axis_1e18_per_ohm_m_s": {"a": {"300 K": [0.024, 0.23, 2.3, 17], "600 K": [0.018, 0.18, 1.8, 15], "900 K": [0.015, 0.15, 1.4, 12]}, "c": {"300 K": [0.022, 0.22, 2.1, 14], "600 K": [0.016, 0.16, 1.5, 11], "900 K": [0.011, 0.11, 1.1, 8.6]}}, "fermi_level_above_the_conduction_band_bottom_eV": {"300 K": [-0.12, -0.06, 0.01, 0.13], "600 K": [-0.3, -0.18, -0.05, 0.1], "900 K": [-0.5, -0.32, -0.14, 0.07]}, "conductivity_mass_in_electron_masses": {"300 K": [1.2, 1.2, 1.3, 1.7], "600 K": [1.6, 1.6, 1.6, 2.1], "900 K": [2.1, 2.1, 2.1, 2.6]}, "seebeck_mass_in_electron_masses": {"300 K": [2.3, 2.3, 2.3, 2.2], "600 K": [2.2, 2.2, 2.2, 2.0], "900 K": [2.1, 2.1, 2.1, 1.9]}, "highest_power_factor_over_relaxation_time_1e10_W_per_m_K2_s": {"300 K": 11, "600 K": 20, "900 K": 24}, "doping_at_that_power_factor_per_cm3": {"300 K": 2e+20, "600 K": 4e+20, "900 K": 6e+20}, "seebeck_coefficient_at_that_power_factor_microvolt_per_K": {"300 K": -156, "600 K": -175, "900 K": -183}, "gap_of_these_bands_eV": 3.7}, "ground_state": {"method": "r²SCAN", "program": "dft", "energy_above_hull_meV_per_atom": 39, "magnetic_order": "none"}, "notes_on_the_results": {"notes": ["The bands are r²SCAN's, corrected by a fit to HSE06's own levels at 49 k-points. Near the edges the fit misses a point that is left out of it by about 2 meV, on average.", "The bands have a gap of 3.70 eV, against a gap of 3.01 eV in r²SCAN with spin–orbit coupling.", "Within 0.3 eV of their bottom, the conduction bands have minima at a point near k = (0.14, 0.38, 1.01) (6 valleys, in one spin–orbit branch). Here k is in the reciprocal axes of the conventional cell. Valleys with a barrier of under 15 meV between them count as one. Where the coupling parts the spins, a valley that is named for a point may lie beside it.", "The remaining notes are on the crystal's structure and ground state.", "Without spin–orbit coupling, a wide gap in r²SCAN of an oxide of Bi is typically within about 10% of the measured edge of absorption."]}, "run_times": {"this_property": ["r²SCAN+SOC single point with band energies, 5 runs (10 atoms, 4×4×4 k-mesh): from 7 s (bands at 7 k-points) to 22 s (bands at 85 k-points) on 16 vCPUs, summing to 74 s.", "r²SCAN+SOC single point with band energies (10 atoms, 4×4×4 k-mesh, bands at 6 k-points): 19 s on 4 vCPUs (AMD EPYC).", "Gaussian-process model of a hybrid's correction to the bands, 3 runs: 2 s each on 4 vCPUs (AMD EPYC), summing to 6 s.", "HSE06+SOC single point with band energies, 2 runs (10 atoms, 3×3×3 k-mesh, light settings): 2.3 min (bands at 19 k-points) and 2.5 min (bands at 24 k-points) on 16 vCPUs.", "BoltzTraP2, band interpolation and Boltzmann transport (10 atoms, 8 bands, 188 irreducible k-points): 7 s on 4 vCPUs (AMD EPYC).", "BoltzTraP2, band interpolation and search for valleys (10 atoms, 8 bands, 188 irreducible k-points): 4 s on 4 vCPUs (AMD EPYC).", "Together these used 99 vCPU-minutes."]}}